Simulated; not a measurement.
{"formula": "C11H22INO2", "space_group": "P2_1", "property": "electric field gradients and quadrupole couplings", "method": {"name": "r²SCAN+rVV10", "program": "dft", "known_error": "In our tests on 74 crystals, 83 quadrupole couplings of various elements lay typically 10% from the measured ones, and within 25% four times in five, though small ones can be far off."}, "notes": ["The gradients are for atoms at rest. Vzz is the tensor's principal value of largest size. A coupling is the size of eQVzz/h, for the isotope's tabulated quadrupole moment Q (Stone, IAEA, INDC(NDS)-0833, 2021). A site's number counts its element's sites in the structure's order.", "Spin–orbit coupling is left out, which can move the gradients at and beside I. In our tests it moved some heavy elements' by next to nothing, and Bi's in Bi₂Se₃ by over half.", "Our tests had no ²H, and no ¹⁴N in a molecule. Where water or a CH₃, NH₃ or NH₄ group turns, a measured coupling is an average, and can be far smaller.", "The remaining notes are on the crystal's structure and ground state.", "In a crystal of molecules, the gap in r²SCAN+rVV10 was typically 35 to 45% narrower than by G₀W₀ in our tests.", "With spin–orbit coupling a gap in r²SCAN+rVV10 is usually too narrow, so it needn't be nearer the real one than the gap without."], "caution": "Some of these results are doubtful; see the notes after them.", "structure": {"cell": {"a": 8.092, "b": 10.51, "c": 7.991, "beta": 109.38}, "sites": [["C", "2a", 0.0104, -0.0014, 0.3383], ["C", "2a", 0.0497, 0.6247, 0.6055], ["C", "2a", 0.0539, 0.5, 0.8659], ["C", "2a", 0.1146, 0.6357, 0.9195], ["C", "2a", 0.1767, 0.8233, 0.7548], ["C", "2a", 0.1899, 0.1406, 0.8363], ["C", "2a", 0.2487, 0.6503, 0.104], ["C", "2a", 0.3258, 0.1218, 0.0191], ["C", "2a", 0.3607, 0.632, 0.7947], ["C", "2a", 0.4342, 0.6061, 0.1193], ["C", "2a", 0.4918, 0.6656, 0.9743], ["H", "2a", 0.0026, 0.6974, 0.9093], ["H", "2a", 0.0491, 0.9731, 0.0814], ["H", "2a", 0.0585, 0.1921, 0.4404], ["H", "2a", 0.0446, 0.418, 0.6122], ["H", "2a", 0.0429, 0.8558, 0.7315], ["H", "2a", 0.0587, 0.1159, 0.8354], ["H", "2a", 0.115, 0.6158, 0.5067], ["H", "2a", 0.1531, 0.9924, 0.3922], ["H", "2a", 0.1627, 0.4344, 0.9205], ["H", "2a", 0.1873, 0.2393, 0.7925], ["H", "2a", 0.2188, 0.8475, 0.6426], ["H", "2a", 0.2044, 0.589, 0.1926], ["H", "2a", 0.2186, 0.0814, 0.7371], ["H", "2a", 0.2656, 0.8645, 0.8752], ["H", "2a", 0.2898, 0.1759, 0.1191], ["H", "2a", 0.3481, 0.7946, 0.2621], ["H", "2a", 0.3317, 0.0217, 0.0588], ["H", "2a", 0.3495, 0.529, 0.7773], ["H", "2a", 0.3986, 0.6716, 0.6863], ["H", "2a", 0.4256, 0.4341, 0.2093], ["H", "2a", 0.4797, 0.1383, 0.7503], ["H", "2a", 0.4967, 0.7688, 0.994], ["O", "2a", 0.2493, 0.7801, 0.1536], ["O", "2a", 0.4443, 0.472, 0.1049], ["N", "2a", 0.1795, 0.6821, 0.7709], ["I", "2a", 0.3746, 0.3514, 0.4739]], "relaxed_in": "r²SCAN+rVV10", "starting_structure": "a measured one from the Crystallography Open Database"}, "values": {"sites": {"C1": {"Vzz_1e21_V_per_m2": 1.18, "asymmetry": 0.81}, "C2": {"Vzz_1e21_V_per_m2": 4.12, "asymmetry": 0.21}, "C3": {"Vzz_1e21_V_per_m2": 1.36, "asymmetry": 0.91}, "C4": {"Vzz_1e21_V_per_m2": 3.98, "asymmetry": 0.09}, "C5": {"Vzz_1e21_V_per_m2": 4.07, "asymmetry": 0.17}, "C6": {"Vzz_1e21_V_per_m2": 0.41, "asymmetry": 0.15}, "C7": {"Vzz_1e21_V_per_m2": 3.24, "asymmetry": 0.27}, "C8": {"Vzz_1e21_V_per_m2": -0.77, "asymmetry": 0.91}, "C9": {"Vzz_1e21_V_per_m2": 4.14, "asymmetry": 0.12}, "C10": {"Vzz_1e21_V_per_m2": 3.39, "asymmetry": 0.3}, "C11": {"Vzz_1e21_V_per_m2": -0.84, "asymmetry": 0.78}, "H1": {"Vzz_1e21_V_per_m2": 2.6, "asymmetry": 0.07, "isotope": "2H", "quadrupole_coupling_size_MHz": 0.179, "highest_NQR_line_MHz": 0.138}, "H2": {"Vzz_1e21_V_per_m2": 2.78, "asymmetry": 0.02, "isotope": "2H", "quadrupole_coupling_size_MHz": 0.192, "highest_NQR_line_MHz": 0.145}, "H3": {"Vzz_1e21_V_per_m2": 2.57, "asymmetry": 0.09, "isotope": "2H", "quadrupole_coupling_size_MHz": 0.178, "highest_NQR_line_MHz": 0.137}, "H4": {"Vzz_1e21_V_per_m2": 2.74, "asymmetry": 0.02, "isotope": "2H", "quadrupole_coupling_size_MHz": 0.189, "highest_NQR_line_MHz": 0.143}, "H5": {"Vzz_1e21_V_per_m2": 2.66, "asymmetry": 0.09, "isotope": "2H", "quadrupole_coupling_size_MHz": 0.184, "highest_NQR_line_MHz": 0.142}, "H6": {"Vzz_1e21_V_per_m2": 2.87, "asymmetry": 0.03, "isotope": "2H", "quadrupole_coupling_size_MHz": 0.199, "highest_NQR_line_MHz": 0.15}, "H7": {"Vzz_1e21_V_per_m2": 2.7, "asymmetry": 0.08, "isotope": "2H", "quadrupole_coupling_size_MHz": 0.186, "highest_NQR_line_MHz": 0.144}, "H8": {"Vzz_1e21_V_per_m2": 2.73, "asymmetry": 0.01, "isotope": "2H", "quadrupole_coupling_size_MHz": 0.189, "highest_NQR_line_MHz": 0.142}, "H9": {"Vzz_1e21_V_per_m2": 2.71, "asymmetry": 0.03, "isotope": "2H", "quadrupole_coupling_size_MHz": 0.187, "highest_NQR_line_MHz": 0.142}, "H10": {"Vzz_1e21_V_per_m2": 2.79, "asymmetry": 0.03, "isotope": "2H", "quadrupole_coupling_size_MHz": 0.193, "highest_NQR_line_MHz": 0.146}, "H11": {"Vzz_1e21_V_per_m2": 2.73, "asymmetry": 0.09, "isotope": "2H", "quadrupole_coupling_size_MHz": 0.188, "highest_NQR_line_MHz": 0.146}, "H12": {"Vzz_1e21_V_per_m2": 2.52, "asymmetry": 0.04, "isotope": "2H", "quadrupole_coupling_size_MHz": 0.174, "highest_NQR_line_MHz": 0.132}, "H13": {"Vzz_1e21_V_per_m2": 2.81, "asymmetry": 0.02, "isotope": "2H", "quadrupole_coupling_size_MHz": 0.194, "highest_NQR_line_MHz": 0.147}, "H14": {"Vzz_1e21_V_per_m2": 2.76, "asymmetry": 0.1, "isotope": "2H", "quadrupole_coupling_size_MHz": 0.191, "highest_NQR_line_MHz": 0.148}, "H15": {"Vzz_1e21_V_per_m2": 2.67, "asymmetry": 0.04, "isotope": "2H", "quadrupole_coupling_size_MHz": 0.184, "highest_NQR_line_MHz": 0.14}, "H16": {"Vzz_1e21_V_per_m2": 3.69, "asymmetry": 0.15, "isotope": "2H", "quadrupole_coupling_size_MHz": 0.255, "highest_NQR_line_MHz": 0.201}, "H17": {"Vzz_1e21_V_per_m2": 2.69, "asymmetry": 0.04, "isotope": "2H", "quadrupole_coupling_size_MHz": 0.186, "highest_NQR_line_MHz": 0.142}, "H18": {"Vzz_1e21_V_per_m2": 2.63, "asymmetry": 0.1, "isotope": "2H", "quadrupole_coupling_size_MHz": 0.181, "highest_NQR_line_MHz": 0.141}, "H19": {"Vzz_1e21_V_per_m2": 2.6, "asymmetry": 0.09, "isotope": "2H", "quadrupole_coupling_size_MHz": 0.179, "highest_NQR_line_MHz": 0.139}, "H20": {"Vzz_1e21_V_per_m2": 3.56, "asymmetry": 0.15, "isotope": "2H", "quadrupole_coupling_size_MHz": 0.246, "highest_NQR_line_MHz": 0.194}, "H21": {"Vzz_1e21_V_per_m2": 2.51, "asymmetry": 0.06, "isotope": "2H", "quadrupole_coupling_size_MHz": 0.174, "highest_NQR_line_MHz": 0.133}, "H22": {"Vzz_1e21_V_per_m2": 2.6, "asymmetry": 0.02, "isotope": "2H", "quadrupole_coupling_size_MHz": 0.18, "highest_NQR_line_MHz": 0.136}, "O1": {"Vzz_1e21_V_per_m2": -16.8, "asymmetry": 0.94, "isotope": "17O", "quadrupole_coupling_size_MHz": 10.4, "highest_NQR_line_MHz": 2.78}, "O2": {"Vzz_1e21_V_per_m2": -16.7, "asymmetry": 0.91, "isotope": "17O", "quadrupole_coupling_size_MHz": 10.3, "highest_NQR_line_MHz": 2.77}, "N": {"Vzz_1e21_V_per_m2": -0.3, "asymmetry": 0.7, "isotope": "14N", "quadrupole_coupling_size_MHz": 0.149, "highest_NQR_line_MHz": 0.138}, "I": {"Vzz_1e21_V_per_m2": -7.39, "asymmetry": 0.46, "Vzz_axis": "at 89° to the line to its nearest atom, an H", "isotope": "127I", "quadrupole_coupling_size_MHz": 123, "highest_NQR_line_MHz": 35.5}}}, "ground_state": {"method": "r²SCAN+rVV10", "program": "dft", "energy_above_hull_meV_per_atom": 117, "magnetic_order": "none"}, "notes_on_the_results": {"notes": ["By Löwdin's projections, I's p orbital along the axis of Vzz holds 1.94 electrons, and the two across it 1.87 each on average. These counts move charge from anions to cations, so they compare only between sites with like neighbours, and to about 0.03 electron. In our tests an imbalance of under 0.2 electron followed the gradient poorly.", "Where the asymmetry is near 1, Vzz's sign and axis say little.", "The remaining notes are on the crystal's structure and ground state.", "Its volume ends 6% smaller than in the measured structure from which it began. The calculation leaves out thermal and zero-point expansion."]}, "run_times": {"this_property": ["r²SCAN+rVV10 single point with electric field gradients (74 atoms, 60 k-points): 30 s on 16 vCPUs (AMD EPYC).", "r²SCAN+rVV10 single point (74 atoms, 60 k-points): 45 s on 16 vCPUs (AMD EPYC).", "Together these used 20 vCPU-minutes."]}}